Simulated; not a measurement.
{"formula": "Cs2AcPu3O12", "space_group": "C2/m", "property": "Bader charges", "method": {"name": "r²SCAN+U (U = 1 eV on Pu), with Bader's analysis of the density", "program": "our DFT code", "known_error": "In our tests on over 100 crystals, our DFT code's and VASP's mean charges of an element differed by 0.01 e in the median, and by about 0.3 e at most, in perchlorates, where our DFT code's match a calculation with all the electrons."}, "notes": ["Sites are numbered by element in the order of the structure's list, and are given only where an element's atoms differ by 0.05 e or more.", "A Bader charge is not an oxidation state: in a salt it's usually smaller, and in an alloy it also counts how the atoms share the space.", "Our own script averages the atoms' charges, and gives any maximum of the density on a bond between two like atoms of a non-metal or metalloid to those atoms.", "The values leave out spin–orbit coupling.", "The remaining notes are on the crystal's structure and ground state.", "With spin–orbit coupling a gap in r²SCAN+U is usually too narrow, so it needn't be nearer the real one than the gap without.", "r²SCAN+U can choose the wrong magnetic order, or give one to a crystal that really has none.", "With a U, an order of the f orbitals can distort a crystal far more than it really does."], "caution": "The crystal's structure or ground state is in some doubt; see the notes after the results.", "values": {"mean_charges_e": {"Cs": 0.9, "Ac": 2.36, "Pu": 2.72, "O": -1.03}, "charges_of_unlike_sites_e": {"Pu1": 2.76, "Pu2": 2.7, "O1": -0.87, "O2": -1.09, "O3": -1.14, "O4": -0.96}, "mean_basin_volumes_Å3": {"Cs": 35.9, "Ac": 21.4, "Pu": 13.9, "O": 15.4}}, "structure": {"cell": {"a": 12.813, "b": 8.032, "c": 7.111, "beta": 119.08}, "sites": [["Cs", "4i", 0.3923, 0, 0.6329], ["Ac", "2a", 0, 0, 0], ["Pu", "2c", 0, 0, 0.5], ["Pu", "4e", 0.25, 0.25, 0], ["O", "4i", 0.1355, 0, 0.4827], ["O", "4i", 0.3104, 0, 0.0138], ["O", "8j", 0.0627, 0.1754, 0.7547], ["O", "8j", 0.1957, 0.1894, 0.1885]], "relaxed_in": "r²SCAN+U (U = 1 eV on Pu)", "starting_structure": "a calculated one from the Alexandria database"}, "ground_state": {"method": "r²SCAN+U", "program": "our DFT code", "energy_above_hull_meV_per_atom": 9, "magnetic_order": "ferromagnetic", "kind_of_order_is_decided_in_this_method": false}, "notes_on_the_results": {"notes": ["The remaining notes are on the crystal's structure and ground state.", "The crystal's relaxation moved far from the starting structure.", "The crystal's relaxation began in space group R-3m with 18 atoms in the primitive cell, and didn't keep that symmetry.", "The ground state's moments on plutonium are the spins alone, without the orbital moments that spin–orbit coupling brings. The real moments on plutonium, and their order, may be quite different, or they may vanish.", "The magnetic order is undecided, since the lowest states are too close to rank with confidence."]}, "run_times": {"this_property": ["Our DFT code, r²SCAN+U single point with Bader charges (18 atoms, 144 k-points, spin-polarised): 56 s on 16 vCPUs (Intel Xeon)."]}}